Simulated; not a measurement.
{"formula": "Mg2In", "space_group": "Pmmn", "property": "optical response and colour of a metal", "method": {"name": "r²SCAN", "program": "dft", "known_error": "In our tests on 21 metals, its reflectance near 633 nm missed the measured one by 4 percentage points in the median, but by 19 to 28 in copper, TiN and AuAl₂, and in an earlier test by 38 in VN."}, "notes": ["The spectrum is that of independent particles, without local fields or spin–orbit coupling. The free electrons' damping isn't calculated, but taken as 0.1 eV. The transitions between bands are smeared by 0.1 eV, and their lifetimes, which would smooth peaks and dips, are left out.", "A reflectance is a flat surface's at normal incidence, and the colour is that of its mirror reflection in daylight. They and ε are means over polarisations. The film is free-standing and has that mean ε, and the sunlight is AM1.5G. The sphere is far smaller than the wavelength, and a value for a range is a mean over photon energy.", "The lowest plasmon is taken as the first energy at which ε₁ rises through zero with an ε₂ under 2, or under 5 if that zero is sharp. The strongest peak of energy loss can lie far higher. Over 8 eV ε₁ often grazes zero, so the plasmon can be many eV wide, and another zero could have counted. Its energy hasn't been tested against measurement."], "values": {"unscreened_plasma_energy_of_free_electrons_eV": 6.73, "least_unscreened_plasma_energy_over_polarisations_eV": 5.7, "polarisation_of_plasmon_and_onset": "along a", "lowest_plasmon_eV": 11.46, "interband_onset_eV": null, "reflectance_percent": {"450 nm": 83, "550 nm": 83, "633 nm": 81, "650 nm": 80}, "permittivity_at_633_nm": {"ε1": -34, "ε2": 33}, "interband_ε2": {"0.5 eV": 43, "0.75 eV": 28, "1 eV": 25, "1.25 eV": 53, "1.5 eV": 81, "2 eV": 31, "3 eV": 7.5, "5 eV": 1.2}, "plasmonic_quality_−ε1/ε2_at_633_nm": 1.0, "colour_CIELAB": {"L*": 93, "a*": -1, "b*": -1, "C*": 1}, "sunlight_absorbed_by_an_opaque_piece_percent": 22, "daylight_through_a_10_nm_film_percent": 12, "width_of_hyperbolic_range_eV": 0.0, "absorption_of_a_small_sphere_in_water_um2_per_um3": {"400 to 700 nm": 6.0, "700 to 1350 nm": 2.1}, "mean_interband_ε2_from_800_to_2500_nm": 45}, "structure": {"origin_choice": 2, "cell": {"a": 3.351, "b": 4.888, "c": 8.301}, "sites": [["Mg", "2a", 0.25, 0.25, 0.1137], ["Mg", "2b", 0.25, 0.75, 0.5505], ["In", "2a", 0.25, 0.25, 0.7602]], "relaxed_in": "r²SCAN", "starting_structure": "a calculated one from the Alexandria database"}, "ground_state": {"method": "r²SCAN", "program": "dft", "energy_above_hull_meV_per_atom": 9, "magnetic_order": "none"}, "notes_on_the_results": {"notes": ["The free electrons' plasma energy is 6.73 eV (7.4 along a, 6.9 along b and 5.7 along c). The plasmon is given for light polarised along a, where the crystal conducts best. With the transitions between bands, the lowest plasmon lies at 11.46 eV, where that polarisation's ε₁ rises through zero and ε₂, with the free electrons' part, is 0.09.", "Up to 8 eV, the mean ε₂ of the transitions between bands has a local peak of 86 at 1.4 eV. For light polarised along a, the ε₂ of the transitions between bands is already over 1 at 0.3 eV, the lowest energy that is looked at, so no onset is given. A clear window, in which it stays under 1 just above the plasmon, is looked for only where the plasmon lies under 5 eV.", "At 633 nm, depending on the polarisation, it reflects 81% along a, 83% along b and 79% along c, a contrast of 4 points.", "The absorption of a small sphere of it in water has no strong, clear peak between 0.5 and 5 eV, but rises to 133 μm² per μm³ by 5 eV. The sphere's plasmon needs ε₁ near −3.5 and a small ε₂.", "From 0.86 eV to 1.46 eV, ε₁ is negative for one polarisation and positive for another. But to count as hyperbolic it has to be larger in size than ε₂ in both, and no such range is 0.05 eV wide. Within that stretch it comes nearest at 1.00 eV, where ε is −41 + 42i along a, −1.8 + 26i along b and 21 + 20i along c.", "The remaining notes are on the crystal's structure and ground state.", "The crystal lies 9 meV per atom above another structure of this formula, one from the Materials Project in space group P-62m."]}, "run_times": {"this_property": ["r²SCAN single point with independent-particle optics (6 atoms, 432 k-points, 216-point k-mesh for the optics, 75 bands, k·p interpolation between the k-points): 2.3 min on 4 vCPUs (Intel Xeon)."]}}